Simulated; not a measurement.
{"material": "amorphous Ta₅₉Hf₂₉Al₁₂ oxide", "family": "amorphous high-κ oxides", "design": {"base": "Ta", "second": "Al", "second_percent": 12, "third": "Hf", "third_percent": 29, "fourth": null, "fourth_percent": 0, "nitrogen": 0}, "nominal_atomic_percent": {"Al": 3.71, "Hf": 8.96, "O": 69.09, "Ta": 18.24}, "method": "One cell of this glass, which learned potentials quenched from the melt and DFT then relaxed. One cell's values scatter about the glass's. Springs kept the hot anions from pairing. So fast a quench leaves more disorder than a real glass has, and the composition may really crystallise or unmix. VASP then calculated the cells in r²SCAN+rVV10 at one k-point, without spin. A cell counts as relaxed if no force is over 0.15 eV/Å. A learned potential proposes how the ions follow a strain or a field, and directions in which it slides are pinned. That can leave one cell's modulus a fifth too high. The moduli are Voigt's averages, an upper bound. Neighbours are counted within 1.32 times the cation's usual distance to its three nearest anions, and their means are over the cations. The mean bond length averages each kind of bond's median. The formation energy is from the elements' crystals and molecules, whose runs had their own cutoff and k-meshes, with no correction. The electrons' responses are plain r²SCAN's. The spectrum is of independent electrons on a finer mesh, with the empty bands raised by HSE06's shift. Tauc's line is fitted where α is 30,000 to 200,000 per cm, and no gap is given where it ends well below the cells' lowest transitions. The index is at 633 nm, from ε∞ in a finite field, with that spectrum's dispersion.", "check_against_measurements": {"summary": "Against measurements on dense films and bulk glasses of oxides and oxynitrides, this method's mean error, and its root-mean-square error in a change, were: density 1% low and 5% (45 cases); Young's modulus 18% low and 21% (29 cases); index 1% high and 3% (34 cases); dielectric constant κ 3% low and 37% (76 cases); Tauc gap 13% low and 23% (31 cases, and 1 with no value). Over amorphous materials of all sorts, they were 1% high and 2% for 50 bond lengths, and 1% high and 13% for 53 coordination numbers. No formation energy or thermal conductivity was compared.", "properties": {"density": {"bar": "met", "least_change_taken_as_resolved": "12%"}, "Young's modulus": {"bar": "missed, with an error in a change of 21% (23% among films), against a bar of 11% and 64% for predicting no change", "least_change_taken_as_resolved": "26%"}, "refractive index": {"bar": "missed, with an error in a change of 4.1% among films, against a bar of 3.5% and 19% for predicting no change", "least_change_taken_as_resolved": "7%"}, "dielectric constant κ": {"bar": "missed, with an error in a change of 37% (45% among films), against a bar of 15% and 90% for predicting no change", "least_change_taken_as_resolved": "57%"}, "Tauc gap": {"bar": "missed, with an error in a change of 23%, against a bar of 9% and 39% for predicting no change", "least_change_taken_as_resolved": "26%"}, "mean bond length": {"bar": "missed, with an error in a change of 2.7% among films, against a bar of 2% and 22% for predicting no change", "least_change_taken_as_resolved": "4%"}, "mean coordination number": {"bar": "missed, with an error in a change of 13% (15% among films), against a bar of 10% and 69% for predicting no change", "least_change_taken_as_resolved": "17%"}}}, "atoms_in_the_cell": {"Al": 4, "Hf": 9, "O": 69, "Ta": 18}, "density_g_per_cm3": 7.646, "youngs_modulus_gpa": 108.218, "mean_coordination": 5.677, "mean_bond_length_angstrom": 1.987, "formation_energy_ev_per_atom": -3.217, "bulk_modulus_gpa": 88.263, "shear_modulus_gpa": 41.762, "failures": [], "structure_from_the_learned_potential": {"cubic_cell_side_angstrom": 11.087, "positions_angstrom": {"Al": [[2.646, 0.31, 6.409], [7.897, 4.016, 6.505], [5.598, 5.214, 7.922], [0.615, 7.422, 5.973]], "Hf": [[4.027, 10.676, 3.672], [4.535, 7.343, 9.637], [2.258, 4.764, 7.582], [7.215, 6.759, 5.3], [8.088, 0.263, 9.075], [8.825, 9.444, 6.246], [10.343, 5.254, 8.332], [7.763, 7.915, 9.067], [3.387, 3.778, 10.967]], "O": [[2.631, 8.025, 10.097], [0.594, 8.915, 1.761], [0.788, 7.369, 4.195], [5.962, 8.354, 10.632], [3.916, 1.478, 6.985], [6.685, 5.994, 3.395], [3.603, 5.745, 10.509], [3.267, 0.731, 9.421], [9.269, 0.71, 7.497], [2.115, 10.237, 7.697], [9.394, 6.896, 8.81], [2.324, 7.635, 6.379], [7.721, 9.702, 7.959], [3.809, 8.931, 2.377], [2.162, 10.622, 0.138], [6.219, 0.829, 8.761], [8.408, 1.854, 10.357], [0.589, 3.5, 7.763], [4.006, 6.011, 7.799], [3.166, 3.509, 8.927], [9.561, 9.984, 1.75], [9.933, 10.332, 4.187], [0.387, 1.124, 8.934], [9.139, 5.714, 2.626], [4.937, 4.112, 4.198], [7.497, 4.666, 0.712], [4.722, 2.222, 10.729], [0.566, 1.121, 2.451], [0.94, 1.037, 6.318], [11.06, 7.196, 11.033], [2.805, 3.804, 5.912], [3.674, 0.814, 2.222], [8.595, 7.296, 0.21], [3.849, 10.002, 5.68], [10.56, 8.653, 6.44], [9.898, 4.407, 10.176], [7.283, 2.525, 5.894], [0.439, 5.842, 6.735], [6.322, 6.406, 9.009], [5.119, 10.48, 0.497], [2.509, 3.178, 3.151], [0.223, 4.179, 3.255], [4.672, 8.701, 8.171], [5.268, 1.441, 4.214], [8.127, 8.474, 4.522], [2.276, 2.181, 0.595], [8.75, 5.193, 5.302], [7.782, 0.678, 2.644], [5.351, 7.499, 5.493], [7.658, 10.956, 5.03], [7.427, 8.488, 2.001], [6.595, 5.202, 6.511], [1.184, 5.605, 9.174], [10.085, 2.838, 5.374], [5.71, 3.542, 8.348], [1.497, 4.474, 0.623], [8.137, 3.067, 3.402], [2.037, 6.735, 1.556], [1.87, 9.871, 3.693], [10.187, 2.919, 1.349], [7.925, 7.647, 6.902], [3.445, 6.628, 3.649], [9.084, 3.799, 7.718], [2.858, 0.986, 4.725], [5.473, 6.87, 1.517], [5.95, 9.977, 3.131], [4.386, 4.399, 1.557], [0.062, 9.657, 10.04], [8.586, 9.624, 10.258]], "Ta": [[4.791, 5.537, 2.927], [7.749, 6.33, 1.622], [1.495, 10.824, 9.352], [3.67, 0.631, 0.355], [0.213, 10.464, 2.903], [1.709, 6.537, 10.768], [4.714, 1.956, 8.622], [7.133, 1.572, 4.317], [10.081, 8.8, 0.207], [8.076, 9.987, 3.174], [2.057, 7.89, 2.966], [9.594, 4.068, 4.003], [10.728, 2.002, 7.113], [1.022, 3.059, 1.861], [3.576, 2.778, 4.59], [8.876, 3.407, 0.149], [4.018, 8.307, 6.501], [5.564, 8.865, 1.442]]}}, "structure_relaxed_by_dft": {"cubic_cell_side_angstrom": 10.968, "positions_angstrom": {"Al": [[2.547, 0.22, 6.272], [7.937, 3.945, 6.328], [5.648, 5.169, 7.816], [0.531, 7.337, 6.0]], "Hf": [[3.984, 10.552, 3.623], [4.515, 7.312, 9.506], [2.188, 4.972, 7.396], [7.304, 6.705, 5.223], [7.964, 0.281, 8.978], [8.761, 9.481, 6.219], [10.229, 5.082, 8.392], [7.713, 7.838, 8.972], [3.355, 3.778, 10.797]], "O": [[2.611, 8.001, 9.989], [0.56, 8.751, 1.742], [0.76, 7.312, 4.238], [5.963, 8.281, 10.492], [3.803, 1.538, 6.733], [6.6, 5.922, 3.367], [3.612, 5.729, 10.366], [3.177, 0.719, 9.232], [9.133, 0.624, 7.352], [2.047, 10.041, 7.561], [9.332, 6.757, 8.766], [2.247, 7.185, 6.521], [7.548, 9.623, 7.888], [3.769, 8.833, 2.335], [2.05, 10.537, 0.14], [6.103, 0.853, 8.619], [8.278, 1.719, 10.466], [0.638, 3.453, 7.644], [4.09, 6.021, 7.665], [3.157, 3.558, 8.756], [9.486, 9.928, 1.694], [9.877, 10.311, 4.134], [0.283, 1.054, 8.828], [9.016, 5.672, 2.511], [4.889, 4.029, 4.217], [7.284, 4.595, 0.657], [4.661, 2.214, 10.543], [0.584, 1.194, 2.379], [0.889, 0.993, 6.212], [10.912, 6.98, 0.076], [2.727, 3.89, 5.839], [3.661, 0.803, 2.164], [8.463, 7.209, 0.135], [3.68, 9.712, 5.556], [10.502, 8.685, 6.441], [9.748, 4.143, 10.199], [7.176, 2.478, 5.851], [0.246, 5.749, 6.705], [6.31, 6.33, 8.947], [5.045, 10.38, 0.419], [2.548, 3.075, 3.18], [0.394, 4.328, 3.325], [4.632, 8.643, 8.0], [5.17, 1.373, 4.206], [8.146, 8.432, 4.47], [2.245, 2.203, 0.567], [8.753, 5.117, 5.138], [7.715, 0.722, 2.568], [5.408, 7.387, 5.458], [7.586, 10.871, 4.943], [7.379, 8.393, 1.968], [6.674, 5.16, 6.439], [1.174, 5.544, 9.116], [9.928, 2.747, 5.182], [5.692, 3.5, 8.209], [1.498, 4.477, 0.619], [7.873, 3.145, 3.3], [2.187, 6.646, 1.581], [1.839, 9.765, 3.61], [9.983, 3.077, 1.752], [7.952, 7.604, 6.841], [3.425, 6.628, 3.794], [9.043, 3.615, 7.609], [2.749, 0.914, 4.609], [5.404, 6.802, 1.498], [5.91, 9.892, 3.066], [4.298, 4.38, 1.575], [0.079, 9.378, 9.861], [8.517, 9.549, 10.149]], "Ta": [[4.715, 5.478, 2.977], [7.573, 6.276, 1.547], [1.425, 10.641, 9.214], [3.583, 0.66, 0.311], [0.213, 10.405, 2.807], [1.716, 6.496, 10.709], [4.602, 1.991, 8.451], [7.033, 1.621, 4.227], [9.973, 8.634, 0.214], [8.016, 9.916, 3.123], [2.028, 7.813, 2.993], [9.551, 4.01, 3.768], [10.586, 2.008, 7.002], [1.09, 3.101, 1.95], [3.564, 2.683, 4.72], [8.679, 3.287, 0.38], [3.961, 8.025, 6.416], [5.504, 8.801, 1.404]]}}, "run_times": ["melt and quench on the learned potential PET-MAD-S 1.6 (with VASP's single points, to correct its pressure), 6 runs (100 to 101 atoms): 3,345 to 10,514 s each on 4 vCPUs (AMD EPYC, Intel Xeon).", "r²SCAN+rVV10 relaxation in VASP, 6 runs (100 to 101 atoms): 469 to 3,301 s each on 16 vCPUs (AMD EPYC, Intel Xeon).", "r²SCAN response to a field in VASP, 4 runs (100 to 101 atoms): 1,968 to 2,494 s each on 16 vCPUs (AMD EPYC).", "r²SCAN+rVV10 force constants in VASP, 4 runs (100 to 101 atoms): 452 to 869 s each on 16 vCPUs (AMD EPYC, Intel Xeon).", "r²SCAN+rVV10 elastic constants in VASP, 6 runs (100 to 101 atoms): 797 to 1,522 s each on 16 vCPUs (AMD EPYC, Intel Xeon).", "HSE06 levels in VASP, 4 runs (100 to 101 atoms): 258 to 340 s each on 16 vCPUs (AMD EPYC, Intel Xeon).", "r²SCAN optical spectrum in VASP, 4 runs (100 to 101 atoms): 563 to 813 s each on 16 vCPUs (AMD EPYC, Intel Xeon)."]}